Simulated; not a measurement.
{"material": "amorphous Ba₀.₈Si₀.₂O₁.₂ on GaN", "family": "amorphous insulators on GaN and silicon carbide", "design": {"channel": "GaN", "host": "Ba", "guest": "Si", "share": 0.2, "nitrogen": 0}, "what": "one cell of amorphous Ba₀.₈Si₀.₂O₁.₂", "formula": "Ba36O54Si9", "method": "Quenched from the melt with the learned potential PET-MAD, which also gave the vibrations, and relaxed with its cell in r²SCAN (our DFT code). The gap with vibrations is from one snapshot, so its difference from the gap at rest is noisy. A gap is at Γ. It passes over one filled level for every 20 anions, and up to as many empty ones that are spread over fewer than ten atoms. Our DFT code is version 0.2.0, and VASP is version 6.6.1, in our patched build r10. PET-MAD gives forces in two ways, as the gradient of its energy and by a quicker direct prediction, which needn't agree with it. This cell was quenched with the gradient, and the glasses in the method's own check against measurements with the direct forces. The optical permittivity is from r²SCAN in VASP.", "check_against_measurements": {"summary": "Barriers for holes were compared with 18 photoemission values from three groups, mostly of simple oxides on GaN. A change of insulator within one group's values was 0.63 eV off, against 1.03 eV for predicting no change, but among the metal oxides alone it was hardly better than predicting no change. Barriers for electrons failed the same check (1.6 eV off, no better than no change), and oxynitrides, the interface's own dipole and the other properties are unchecked.", "properties": {"barrier for holes": {"bar": "missed, with an error in a change of 0.63 eV, where 0.5 was allowed and predicting no change gives 1.03", "least_change_taken_as_resolved": "0.65 eV"}}, "failed": {"barrier for electrons": "an error in a change of 1.63 eV, against a bar of 0.50 and 1.60 for predicting no change"}}, "known_limit": "Against 12 measured cases on GaN and SiC, ten of this method's conduction edges were within about 0.8 eV, as often high as low. MgO's was about 3 eV too low, and that of an oxide of Al and Ti 1.5 eV too high. So a change in the barrier for electrons between insulators was no better than predicting none.", "caveats": ["By our own rule, a cell is partly crystallised if its cations' strongest Bragg peak is over half a perfect crystal's. Glassy ones have 0.15 to 0.4 of it, and some lie between.", "The hybrid's gaps of these glasses can miss those of real films by about 2 eV either way. Silica's is 9.9 eV against a measured 8.9 (Afanas'ev and Stesmans, 2000), and MgO's barriers on GaN are 2.3 eV for holes and 0.1 for electrons, against a measured 1.2 and 2.8 (Supardan and colleagues, 2019)."], "quench_ps": 13.8, "partly_crystallised": false, "density_g_cm3": 4.843, "optical_permittivity_zz": 3.18, "gap_ev": {"r2scan": 2.971, "hse06": 3.891, "dielectric_dependent_pbe0": 5.15, "dielectric_dependent_pbe0_with_vibrations": 4.873}, "cations": {"Ba": {"anions_around": 5.472, "median_bond_angstrom": 2.715}, "Si": {"anions_around": 4.0, "median_bond_angstrom": 1.643}}, "largest_force_left_ev_angstrom": 0.017, "structure_from_learned_potential": {"lattice_angstrom": [[12.837, 0.0, 0.0], [0.0, 12.837, 0.0], [0.0, 0.0, 12.837]], "sites_fractional": [["O", 0.0518, 0.4024, 0.1591], ["Ba", 0.897, 0.5176, 0.0704], ["Ba", 0.1731, 0.1658, 0.5688], ["Ba", 0.2628, 0.0891, 0.1624], ["Si", 0.1289, 0.4991, 0.1972], ["O", 0.0207, 0.2445, 0.698], ["Si", 0.3511, 0.8523, 0.9433], ["Ba", 0.6642, 0.4715, 0.9312], ["Ba", 0.5268, 0.032, 0.0301], ["Ba", 0.9229, 0.92, 0.5715], ["O", 0.6686, 0.916, 0.1149], ["O", 0.3408, 0.0557, 0.627], ["Ba", 0.3656, 0.394, 0.0121], ["Ba", 0.7611, 0.1949, 0.546], ["O", 0.9813, 0.5277, 0.8934], ["O", 0.7933, 0.683, 0.1926], ["O", 0.7334, 0.2949, 0.7314], ["O", 0.4772, 0.8509, 0.9177], ["Ba", 0.2919, 0.7827, 0.1858], ["O", 0.5594, 0.0972, 0.8431], ["Ba", 0.4083, 0.035, 0.4412], ["Ba", 0.4882, 0.9547, 0.7403], ["O", 0.9384, 0.6974, 0.4808], ["O", 0.7195, 0.4964, 0.7226], ["O", 0.5441, 0.3905, 0.749], ["Ba", 0.9121, 0.4324, 0.7395], ["O", 0.3257, 0.9365, 0.0376], ["Ba", 0.7407, 0.5543, 0.5], ["O", 0.2905, 0.8848, 0.8371], ["Ba", 0.9815, 0.361, 0.3562], ["O", 0.4134, 0.2002, 0.0933], ["O", 0.0632, 0.0362, 0.7091], ["Ba", 0.2875, 0.3483, 0.3641], ["O", 0.031, 0.5479, 0.6005], ["Si", 0.6458, 0.9662, 0.5349], ["O", 0.5688, 0.9111, 0.4482], ["O", 0.6793, 0.5204, 0.1418], ["Ba", 0.1532, 0.619, 0.9715], ["O", 0.6484, 0.3746, 0.5651], ["Si", 0.7353, 0.5787, 0.2402], ["O", 0.0699, 0.6061, 0.1573], ["Si", 0.9794, 0.1297, 0.7391], ["Ba", 0.9205, 0.7086, 0.845], ["O", 0.9619, 0.1302, 0.866], ["Si", 0.196, 0.8862, 0.4032], ["O", 0.1574, 0.781, 0.344], ["Ba", 0.5838, 0.7222, 0.0362], ["O", 0.4718, 0.7506, 0.2349], ["O", 0.1036, 0.9488, 0.466], ["Ba", 0.201, 0.8917, 0.6625], ["O", 0.2673, 0.4873, 0.8695], ["O", 0.0326, 0.7552, 0.6567], ["Ba", 0.852, 0.8548, 0.0798], ["O", 0.0792, 0.1, 0.1007], ["O", 0.308, 0.5818, 0.64], ["O", 0.3725, 0.5505, 0.3968], ["O", 0.3964, 0.1823, 0.2978], ["O", 0.7348, 0.6689, 0.9198], ["O", 0.5849, 0.1602, 0.2022], ["Ba", 0.4566, 0.727, 0.46], ["O", 0.4936, 0.348, 0.2154], ["O", 0.5883, 0.0771, 0.569], ["O", 0.5769, 0.6344, 0.5771], ["O", 0.2477, 0.9621, 0.3141], ["O", 0.1258, 0.2309, 0.3848], ["Ba", 0.9994, 0.2575, 0.0206], ["Ba", 0.1956, 0.621, 0.4731], ["Ba", 0.9713, 0.7306, 0.2957], ["Ba", 0.4526, 0.47, 0.5587], ["O", 0.8513, 0.2083, 0.3219], ["Ba", 0.7414, 0.0528, 0.2803], ["Ba", 0.4689, 0.5459, 0.225], ["O", 0.756, 0.997, 0.4778], ["Ba", 0.3986, 0.614, 0.8169], ["O", 0.8688, 0.0977, 0.6825], ["Ba", 0.4646, 0.2087, 0.6816], ["O", 0.135, 0.4932, 0.3243], ["Ba", 0.0236, 0.0716, 0.2948], ["Si", 0.969, 0.6606, 0.598], ["O", 0.6638, 0.8917, 0.6355], ["Ba", 0.1059, 0.9797, 0.9324], ["O", 0.8197, 0.4984, 0.2927], ["Si", 0.6576, 0.3904, 0.692], ["O", 0.8054, 0.3194, 0.0207], ["O", 0.8576, 0.645, 0.6588], ["O", 0.0208, 0.8172, 0.9686], ["O", 0.8909, 0.919, 0.2548], ["Ba", 0.7152, 0.3232, 0.1981], ["O", 0.4922, 0.5383, 0.9817], ["O", 0.3096, 0.3172, 0.5794], ["O", 0.2884, 0.8494, 0.4846], ["Ba", 0.1918, 0.4393, 0.6993], ["Ba", 0.6477, 0.8142, 0.2863], ["Ba", 0.7484, 0.157, 0.8611], ["O", 0.6491, 0.6133, 0.3274], ["Si", 0.4738, 0.2233, 0.2044], ["O", 0.3179, 0.7362, 0.9828], ["O", 0.2448, 0.4945, 0.1436], ["Ba", 0.6771, 0.7061, 0.7218]]}, "structure_after_r2scan": {"lattice_angstrom": [[12.926, 0.458, 0.025], [0.458, 12.807, -0.357], [0.025, -0.357, 12.58]], "sites_fractional": [["O", 0.0582, 0.3899, 0.1514], ["Ba", 0.9077, 0.5146, 0.0768], ["Ba", 0.1561, 0.1247, 0.5784], ["Ba", 0.2604, 0.1066, 0.1606], ["Si", 0.1355, 0.4807, 0.1924], ["O", 0.0345, 0.2006, 0.7524], ["Si", 0.3485, 0.8568, 0.9327], ["Ba", 0.6775, 0.4774, 0.9393], ["Ba", 0.5243, 0.033, 0.0183], ["Ba", 0.9075, 0.9046, 0.5645], ["O", 0.6592, 0.9087, 0.1252], ["O", 0.3473, 0.1014, 0.6122], ["Ba", 0.3833, 0.3912, 0.0022], ["Ba", 0.7612, 0.2039, 0.521], ["O", 0.993, 0.491, 0.8837], ["O", 0.7995, 0.6892, 0.217], ["O", 0.7316, 0.2944, 0.7308], ["O", 0.4718, 0.8387, 0.8953], ["Ba", 0.3, 0.8004, 0.1826], ["O", 0.5243, 0.1002, 0.8301], ["Ba", 0.407, 0.0396, 0.4328], ["Ba", 0.4447, 0.9646, 0.719], ["O", 0.99, 0.7024, 0.4779], ["O", 0.7423, 0.4977, 0.7259], ["O", 0.5558, 0.4224, 0.7562], ["Ba", 0.9219, 0.3831, 0.7349], ["O", 0.337, 0.9428, 0.036], ["Ba", 0.7402, 0.5589, 0.5152], ["O", 0.2805, 0.898, 0.8322], ["Ba", 0.9836, 0.3719, 0.365], ["O", 0.4124, 0.2037, 0.0909], ["O", 0.0477, 0.9875, 0.716], ["Ba", 0.2883, 0.3325, 0.3848], ["O", 0.9536, 0.5131, 0.5602], ["Si", 0.6473, 0.9807, 0.5525], ["O", 0.5538, 0.9113, 0.5056], ["O", 0.6849, 0.5352, 0.1502], ["Ba", 0.1601, 0.6117, 0.9776], ["O", 0.6531, 0.3881, 0.5654], ["Si", 0.7399, 0.5879, 0.2545], ["O", 0.0743, 0.5947, 0.1681], ["Si", 0.9712, 0.0935, 0.7477], ["Ba", 0.9168, 0.6653, 0.8327], ["O", 0.9184, 0.0808, 0.8646], ["Si", 0.1914, 0.8989, 0.407], ["O", 0.1814, 0.7838, 0.3458], ["Ba", 0.5743, 0.732, 0.0492], ["O", 0.4708, 0.7695, 0.2546], ["O", 0.0787, 0.9502, 0.4501], ["Ba", 0.1846, 0.8095, 0.6755], ["O", 0.2877, 0.4918, 0.8585], ["O", 0.0554, 0.6577, 0.6703], ["Ba", 0.837, 0.8308, 0.0655], ["O", 0.0835, 0.0964, 0.0895], ["O", 0.3008, 0.6361, 0.6394], ["O", 0.3804, 0.5627, 0.3976], ["O", 0.4201, 0.1822, 0.2965], ["O", 0.7332, 0.6826, 0.9305], ["O", 0.5974, 0.1647, 0.1767], ["Ba", 0.4407, 0.7404, 0.4768], ["O", 0.4997, 0.3514, 0.2134], ["O", 0.6015, 0.1022, 0.5799], ["O", 0.5637, 0.6588, 0.6101], ["O", 0.2399, 0.9729, 0.318], ["O", 0.1269, 0.2249, 0.4053], ["Ba", 0.9959, 0.2465, 0.9907], ["Ba", 0.1972, 0.617, 0.451], ["Ba", 0.9872, 0.7518, 0.2879], ["Ba", 0.4592, 0.4897, 0.5601], ["O", 0.8464, 0.2133, 0.3312], ["Ba", 0.7443, 0.051, 0.2618], ["Ba", 0.4794, 0.5503, 0.2267], ["O", 0.738, 0.9816, 0.4603], ["Ba", 0.4235, 0.6125, 0.8187], ["O", 0.883, 0.1013, 0.6532], ["Ba", 0.4571, 0.24, 0.6877], ["O", 0.1477, 0.4705, 0.3212], ["Ba", 0.0208, 0.0798, 0.2893], ["Si", 0.9638, 0.64, 0.5825], ["O", 0.6957, 0.9323, 0.6611], ["Ba", 0.0869, 0.953, 0.9362], ["O", 0.8197, 0.4985, 0.3037], ["Si", 0.6678, 0.402, 0.6955], ["O", 0.8217, 0.344, 0.0327], ["O", 0.8534, 0.6985, 0.6308], ["O", 0.0154, 0.777, 0.9604], ["O", 0.9004, 0.927, 0.2309], ["Ba", 0.7218, 0.33, 0.2007], ["O", 0.4975, 0.5458, 0.9996], ["O", 0.3172, 0.3648, 0.5813], ["O", 0.2731, 0.8861, 0.506], ["Ba", 0.1903, 0.4804, 0.6962], ["Ba", 0.6444, 0.8249, 0.3124], ["Ba", 0.7186, 0.1081, 0.7922], ["O", 0.6506, 0.6278, 0.3433], ["Si", 0.4836, 0.2271, 0.1973], ["O", 0.3089, 0.7463, 0.9707], ["O", 0.2467, 0.476, 0.1306], ["Ba", 0.6705, 0.7447, 0.7368]]}, "run_times": ["r²SCAN and HSE06 on the channel's crystal in our DFT code (4 atoms): 11 s on 16 vCPUs (Intel Xeon).", "melt and quench of the insulator on the channel with PET-MAD, 10 runs (276 atoms): 1,271 to 3,115 s each on 16 vCPUs (AMD EPYC).", "r²SCAN relaxation of the stack in our DFT code, 10 runs (366 atoms): 627 to 1,611 s each on 16 vCPUs (Intel Xeon).", "melt, quench and vibrations of the glass with PET-MAD, on its energy's gradient, 6 runs (99 atoms): 2,993 to 3,526 s each on 4 vCPUs (AMD EPYC).", "r²SCAN relaxation of the glass in our DFT code, 6 runs (99 atoms): 310 to 1,284 s each on 16 vCPUs (AMD EPYC, Intel Xeon).", "levels of the glass in our DFT code, once with HSE06 and twice with dielectric-dependent PBE0, 6 runs (99 atoms): 324 to 352 s each on 16 vCPUs (AMD EPYC)."]}